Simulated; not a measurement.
{"formula": "La8Cu3O16", "space_group": "P-1", "property": "magnetic ground state among collinear orders", "method": {"name": "r²SCAN", "program": "dft", "known_error": "On insulators without a U in our tests, it told rightly whether a magnet has a net moment or is an antiferromagnet in 124 of 135, missed measured ordered moments by 0.4 μB on average, and gave an order to 9 of 22 that really have none. Its competing phases and elements may have used any of our builds. Put on one zero, their energies agreed within 0.13 meV per atom in nine of ten, but about one magnetic run in fifty ended in another state."}, "notes": ["The moments are spins alone, and a site's is that within a sphere whose radius is about 0.4 of its atom's shortest bond.", "A label such as Cu4 counts that element's sites, in the structure's order."], "caution": "Some of these results are doubtful; see the notes after them.", "values": {"magnetic_order": "antiferromagnetic", "kind_of_order_is_decided_in_this_method": true, "net_moment_μB_per_formula_unit": 0.0, "site_moments_μB": {"Cu4": [0.36, -0.36], "O15": [0.12, -0.12]}, "list_of_orders": [{"order": "parallel spins", "energy_meV_per_magnetic_atom": 0}, {"order": "spins opposed in none of the Cu3–Cu4 pairs at 3.75 Å, all of the Cu3–Cu3 pairs at 7.09 Å and none of the Cu4–Cu4 pairs at 7.45 Å", "energy_meV_per_magnetic_atom": 0.2}, {"order": "spins opposed in half of the Cu3–Cu4 pairs at 3.75 Å, all of the Cu3–Cu3 pairs at 7.09 Å and all of the Cu4–Cu4 pairs at 7.45 Å", "energy_meV_per_magnetic_atom": 3.0}]}, "structure": {"cell": {"a": 7.49, "b": 8.852, "c": 11.578, "alpha": 93.1, "beta": 99.09, "gamma": 102.33}, "sites": [["La", "2i", 0.1697, 0.2055, 0.5161], ["La", "2i", 0.1734, 0.4477, 0.2768], ["La", "2i", 0.1883, 0.7051, 0.0169], ["La", "2i", 0.1959, 0.9517, 0.7795], ["La", "2i", 0.3098, 0.7969, 0.4821], ["La", "2i", 0.3132, 0.5472, 0.7248], ["La", "2i", 0.3248, 0.2984, 0.9825], ["La", "2i", 0.3277, 0.0496, 0.2255], ["Cu", "1a", 0, 0, 0], ["Cu", "1h", 0.5, 0.5, 0.5], ["Cu", "2i", 0.0001, 0.2496, 0.7508], ["Cu", "2i", 0.4993, 0.7484, 0.2502], ["O", "2i", 0.0002, 0.3725, 0.6303], ["O", "2i", 0.0018, 0.8802, 0.1273], ["O", "2i", 0.0801, 0.2342, 0.1314], ["O", "2i", 0.0883, 0.7364, 0.6373], ["O", "2i", 0.104, 0.9715, 0.3954], ["O", "2i", 0.1071, 0.475, 0.8909], ["O", "2i", 0.2414, 0.0048, 0.0026], ["O", "2i", 0.2439, 0.7429, 0.2466], ["O", "2i", 0.2449, 0.2451, 0.7465], ["O", "2i", 0.2603, 0.5025, 0.5012], ["O", "2i", 0.4003, 0.7712, 0.857], ["O", "2i", 0.3976, 0.2769, 0.3546], ["O", "2i", 0.4213, 0.0177, 0.6228], ["O", "2i", 0.4216, 0.5224, 0.1191], ["O", "2i", 0.4978, 0.8658, 0.125], ["O", "2i", 0.4968, 0.3671, 0.6181]], "relaxed_in": "r²SCAN", "starting_structure": "a calculated one from the Materials Project"}, "ground_state": {"method": "r²SCAN", "program": "dft", "energy_above_hull_meV_per_atom": 45}, "notes_on_the_results": {"notes": ["By their coarse meshes of k-points, the list's energies can be several meV off.", "Spins are parallel out to 7.10 Å, and opposed in all of the Cu4–Cu4 pairs at 7.45 Å and in all at 7.49 Å. The spins form alternating (1 −1 1) layers, 5.3 Å apart.", "This is the lowest state found from 15 collinear starts. The list's distances and energies, per magnetic atom, are from rougher runs with fewer k-points, on the structure relaxed from parallel spins. The order that ends lowest has all of Cu4–Cu4 at 7.45 Å opposed. With the two compared states relaxed and with the full k-points, this state lies 9.9 meV per magnetic atom below parallel spins. The list leaves out further states, from +11.6 up. The atoms that count as magnetic here are 1/3 of the Cu.", "Without a U, the gap in r²SCAN of a compound with moments on an open d shell can be several times too narrow."]}}